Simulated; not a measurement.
{"formula": "NaB15", "space_group": "Imma", "property": "the band gap in LAK, TASK, mTASK or HLE17, semilocal stand-ins for a hybrid", "method": {"name": "a meta-GGA made for gaps, starting from the crystal as relaxed in r²SCAN", "program": "VASP 6.6.1", "settings": {"functional": "LAK"}, "run_in": "LAK", "in_general": "Each meta-GGA is self-consistent on the ground state's structure and magnetic order, without spin–orbit coupling. Against measured gaps, our mean signed errors for s–p semiconductors and for insulators over 4.5 eV were: TASK +0.1 and −0.5 eV, mTASK +0.4 and +0.5, LAK −0.2 and −2.4, HLE17 −0.3 and −1.7, and r²SCAN −0.6 and −2.5. All were low for oxides with empty d shells, and TASK averaged −0.7 in oxides and fluorides. VASP gives the levels, and our own scripts find the band edges. Any check in GPAW calls Libxc through a wrapper of our own for LAK and HLE17, and makes some of its PAW files afresh."}, "structure": {"cell": {"a": 5.837, "b": 10.263, "c": 8.425}, "sites": [["Na", "4e", 0, 0.25, 0.162], ["B", "4e", 0, 0.25, 0.7556], ["B", "8h", 0, 0.1025, 0.6513], ["B", "8h", 0, 0.1453, 0.8964], ["B", "8h", 0, 0.1648, 0.4523], ["B", "16j", 0.1605, 0.047, 0.3344], ["B", "16j", 0.2473, 0.0815, 0.5357]], "relaxed_in": "r²SCAN", "starting_structure": "a calculated one from the Materials Project"}, "values": {"band_gap_in_LAK_in_eV": 0, "excess_of_the_least_direct_gap_over_the_band_gap_in_LAK_in_eV": null}, "notes_on_the_results": {"notes": ["Band gap in LAK, by VASP, on the structure that r²SCAN gave: none, or under 0.05 eV, as the valence and conduction bands touch or nearly do. Both edges are at the zone-boundary point k = (0, 1, 0). The bands cross or nearly do, for instance at the zone-boundary point k = (0, 1, 0). Here k is in the reciprocal axes of the conventional cell.", "Band gap in r²SCAN itself, by our DFT code in the ground state: none, as the valence and conduction bands overlap, by at least 0.03 eV. The valence bands' top is at a point near k = (0, 0.98, 0.11), and the conduction bands' bottom at a point near k = (0.07, 0.93, 0). The bands cross or nearly do, for instance at a point near k = (0, 0.97, 0.1)."]}, "run_times": {"this_calculation": ["VASP, LAK ground state and band-edge search (32 atoms, 96 k-points): 23 min on 16 vCPUs (AMD EPYC)."]}}